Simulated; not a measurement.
{"compound": "CuGa2(C5H10O2)2(tBu)4", "formula": "C26H56CuGa2O4", "g_per_mol": 635.7, "ligands_with_charges_guessed_from_their_bond_lengths": {"C5H10O2": "CC(C)(C[O-])C[O-], bound by 2 O to 3 metal atoms", "tBu": "C[C-](C)C, bound by 1 C"}, "crystal": "The start is a measured structure (at 293 K, Stephen J. Obrey et al., 2002, doi:10.1021/ic0106773; COD 4317482). Some of its sites were disordered, and only one of each was kept. As it's used here, it's in P-1 and is made of molecules, with 3 C26H56CuGa2O4 in a primitive cell.", "method": "Plane-wave PAW DFT in VASP 6.6.1, at 520 eV, without spin–orbit coupling. rev-vdW-DF2 relaxed the crystal, with its cell and in its starting symmetry unless a mode at Γ proved clearly unstable, and the free molecule. r²SCAN-D4, r²SCAN+rVV10 and, in all but the dearest crystals, PBE0-D4 are single points on those structures. The compound is taken to stay this crystal and to evaporate whole: melting, other crystal forms, the loss of a ligand and decomposition weren't calculated, so a value doesn't show that it can be sublimed. Each molecule is in a cube that keeps it over 9 Å from its images, with a dipole correction. The crystal's k-mesh is 2×2×1 for its energies, in a primitive cell of 10.7×10.9×21.3 Å, and repeats over at least 10.5 Å for its relaxation. This crystal has no PBE0-D4, as it would probably have taken over 10 hours on the one machine of 32 CPUs that a run has. No larger or smaller molecule was tried in the vapour. Its vibrations weren't calculated, so it has no vapour pressure, and the crystal's stability is untested.", "known_errors": ["In a check against measurements, rev-vdW-DF2 met our marks for enthalpies and temperatures, but missed our mark for changes between like compounds. They're mostly halides, carbonyls, cyclopentadienyls and β-diketonates, with no amide or alkoxide. Some vibrations, single points and gases' shapes were redone after its first scores.", "On 69 measured crystals the enthalpy's mean error was 13% in rev-vdW-DF2, 13% in r²SCAN-D4, 19% in r²SCAN+rVV10 and 11% in PBE0-D4, with biases of +8%, +3%, +17% and +3%. Part of that is the measurements', as two of one compound differ by 13% on average, in the 39 that have several. In rev-vdW-DF2 the change between 92 like pairs was off by 14 kJ/mol (81% of its mean size), with the right sign in 40 of the 53 changes of 10 kJ/mol or more.", "On 29, the kelvins at which a measured pressure is reached were off by 8%, 12%, 8% and 12%, in that order of methods, and the pressures by a mean 1.0, 1.6, 1.0 and 1.7 powers of ten. For the 16 metal-organics, hypothetical packings included, log10 of the calculated pressure over the measured one averaged +1.2, +1.9, +0.1 and +2.4, and 9 M(acac)3's entropies of sublimation were 12 to 20% too high, which r²SCAN+rVV10's high enthalpies offset.", "Hypothetical packings were off by 24% in 25 enthalpies and 15% in 6 temperatures, in rev-vdW-DF2. The worst temperature, ZrBr4's, was off by -44%.", "A second DFT program, our DFT code, repeated 44 early crystals' static energies on the same structures. It differed by a mean 1.5% in r²SCAN+rVV10, but was always lower in rev-vdW-DF2: by 4 to 7% for compounds with carbon, and by up to 18% for halides.", "In small crystals, 680 eV (six tested) or finer grids (five) moved the static energies by 0.6% at most. Another 3 Å on the least vacuum and the mesh's least repeat (eleven) moved them by up to 0.3%, or 2% in SbI3. A larger cell for the vibrations moved six crystals' entropies by up to 1.6%, and their lowest optical modes by up to 7%, but in 39 whose first cell had forces of over 0.04 eV/Å it moved the entropy by up to 6%, and in 17 of those a low mode by 10 to 58%. ", "For a random 30 early molecules of over 35 atoms, a longer search of the gas's shapes, from another seed, gained at most 0.6 kJ/mol (0.3% of the static energy). "], "spin": {"net_unpaired_electrons": "1", "about": "The lowest that was found in r²SCAN, for the molecule in its starting shape. It's held in both phases, with the crystal's molecules parallel. The others may differ in a metal's own spin, and so needn't be a ladder of couplings.", "others_in_kJ_per_mol_above_it": {"3": 421}}, "sublimation": [{"change": "CuGa2(C5H10O2)2(tBu)4, crystal → CuGa2(C5H10O2)2(tBu)4, gas", "static_energy_kJ_per_mol": {"rev-vdW-DF2": 143.5, "r²SCAN-D4": 130.6, "r²SCAN+rVV10": 150.8, "range": "20.2 kJ/mol, 14% of their mean size"}, "enthalpy_at_298_K_kJ_per_mol_guessed_as_2RT_less": {"rev-vdW-DF2": 138.5, "r²SCAN-D4": 125.7, "r²SCAN+rVV10": 145.8, "range": "20.1 kJ/mol, 15% of their mean size"}}], "parts_of_the_first_static_energy_kJ_per_mol": {"parting_the_rigid_molecules_in_rev-vdW-DF2": 152.5, "their_relaxing_in_the_gas_in_rev-vdW-DF2": -9.0, "the_D4_term_of_r²SCAN-D4": 98.9}, "in_rev-vdW-DF2": {"mean_bonds_Å": {"measured": {"Cu–O": 1.886, "Ga–O": 1.937, "Ga–C": 1.976}, "relaxed_crystal": {"Cu–O": 1.923, "Ga–O": 1.981, "Ga–C": 2.005}, "gas": {"Cu–O": 1.927, "Ga–O": 1.986, "Ga–C": 2.006}}, "crystal": {"density_g_per_cm3": 1.333, "short_contacts_between_molecules_Å": {"H···H": 2.2, "C···H": 2.78, "C···C": 3.57}, "space_group": "P-1", "hall_symbol": "-P 1", "cell_Å_and_degrees": [10.719, 10.854, 21.339, 80.242, 81.881, 77.676], "fractional_sites": "Ga 0.1462 0.2673 0.3740; Ga 0.4959 0.7961 0.3094; Ga 0.7576 0.3385 0.0117; Cu 0.3251 0.0426 0.3302; Cu 0.5000 0.5000 0.0000; O 0.1475 0.1228 0.3282; O 0.3165 0.8865 0.3018; O 0.3333 0.2006 0.3574; O 0.5059 0.9681 0.3255; O 0.5749 0.3241 0.0254; O 0.3235 0.4808 0.0135; C 0.9746 0.9000 0.2730; C 0.1388 0.0207 0.2105; C 0.5795 0.2195 0.2853; C 0.6731 0.1848 0.3898; C 0.1430 0.3087 0.5049; C 0.1493 0.0840 0.4900; C 0.9454 0.2467 0.4800; C 0.2076 0.4561 0.2668; C 0.0332 0.5373 0.3500; C 0.9901 0.4013 0.2750; C 0.5272 0.6657 0.2009; C 0.7217 0.7476 0.2157; C 0.5304 0.8991 0.1751; C 0.4501 0.7356 0.4483; C 0.6398 0.5966 0.3950; C 0.4158 0.5741 0.3855; C 0.0501 0.0557 0.3235; C 0.1978 0.8474 0.3027; C 0.4378 0.2061 0.3904; C 0.5924 0.0091 0.3586; C 0.0922 0.9569 0.2768; C 0.5695 0.1551 0.3550; C 0.0924 0.2238 0.4678; C 0.0917 0.4254 0.3131; C 0.5749 0.7763 0.2199; C 0.5013 0.6687 0.3896; C 0.3549 0.2667 0.1174; C 0.3179 0.1288 0.0404; C 0.8012 0.1676 0.1279; C 0.7377 0.3983 0.1416; C 0.9585 0.3137 0.0924; C 0.9220 0.1398 0.9440; C 0.9454 0.3646 0.9024; C 0.7523 0.2881 0.8832; C 0.5126 0.2236 0.0200; C 0.2922 0.3627 0.0071; C 0.3698 0.2471 0.0470; C 0.8169 0.3034 0.0990; C 0.8496 0.2778 0.9306; H 0.8953 0.9753 0.2557; H 0.9399 0.8520 0.3201; H 0.9975 0.8296 0.2394; H 0.2195 0.0673 0.2125; H 0.0605 0.0938 0.1907; H 0.1706 0.9502 0.1771; H 0.5646 0.3239 0.2829; H 0.5077 0.1986 0.2586; H 0.6756 0.1866 0.2609; H 0.6639 0.2885 0.3878; H 0.7697 0.1472 0.3673; H 0.6667 0.1420 0.4406; H 0.1030 0.4109 0.4915; H 0.2487 0.2961 0.4974; H 0.1157 0.2847 0.5570; H 0.1152 0.0183 0.4651; H 0.1218 0.0586 0.5421; H 0.2553 0.0642 0.4823; H 0.9009 0.3473 0.4658; H 0.9143 0.2223 0.5318; H 0.9040 0.1877 0.4542; H 0.2526 0.3768 0.2398; H 0.2825 0.4766 0.2918; H 0.1771 0.5410 0.2315; H 0.1029 0.5599 0.3777; H 0.9491 0.5185 0.3836; H 0.0001 0.6243 0.3165; H 0.0286 0.3220 0.2472; H 0.9576 0.4872 0.2407; H 0.9039 0.3790 0.3063; H 0.4214 0.6802 0.2064; H 0.5642 0.5736 0.2294; H 0.5600 0.6557 0.1499; H 0.7589 0.8258 0.2292; H 0.7640 0.7362 0.1659; H 0.7593 0.6588 0.2466; H 0.4250 0.9225 0.1758; H 0.5723 0.8886 0.1251; H 0.5616 0.9812 0.1881; H 0.5115 0.8005 0.4556; H 0.4465 0.6644 0.4921; H 0.3517 0.7916 0.4448; H 0.7060 0.6611 0.3962; H 0.6772 0.5425 0.3547; H 0.6456 0.5271 0.4397; H 0.3146 0.6214 0.3821; H 0.4174 0.5022 0.4293; H 0.4483 0.5223 0.3441; H 0.0176 0.0068 0.3713; H 0.9663 0.1260 0.3061; H 0.1633 0.8073 0.3520; H 0.2136 0.7704 0.2726; H 0.4302 0.1519 0.4395; H 0.4334 0.3069 0.3954; H 0.6917 0.9751 0.3372; H 0.5857 0.9660 0.4098; H 0.2527 0.2827 0.1367; H 0.3941 0.3496 0.1230; H 0.4059 0.1819 0.1464; H 0.2179 0.1353 0.0626; H 0.3755 0.0417 0.0646; H 0.3205 0.1176 0.9897; H 0.6997 0.1575 0.1340; H 0.8354 0.1428 0.1761; H 0.8571 0.0954 0.0988; H 0.7510 0.4965 0.1235; H 0.7679 0.3748 0.1906; H 0.6341 0.3975 0.1458; H 0.9732 0.4095 0.0697; H 0.0195 0.2435 0.0636; H 0.9948 0.2965 0.1399; H 0.8567 0.0733 0.9641; H 0.9942 0.1290 0.9776; H 0.9741 0.1074 0.8990; H 0.8968 0.4649 0.8913; H 0.9980 0.3349 0.8571; H 0.0184 0.3606 0.9349; H 0.6939 0.3851 0.8749; H 0.6863 0.2210 0.8993; H 0.8026 0.2655 0.8361; H 0.5625 0.1343 0.0470; H 0.5200 0.2085 0.9693; H 0.1888 0.3671 0.0233; H 0.3079 0.3474 0.9561"}, "gas": {"CuGa2(C5H10O2)2(tBu)4": {"search": "The learned potential OrbMol-v2 relaxed 32 shaken starts, with any groups turned, and no other isomer tried. DFT relaxed the shape that it has in the crystal's start, and the potential's lowest. They ended within 0.3 kJ/mol.", "ligand_atoms_at_bonding_distance": "Cu has 4 O; Ga has 2 C and 2 O (×2)", "dipole_D_in_r²SCAN": 1.1, "structure_Å": "Ga 0.259 2.132 -1.987; Ga -0.479 -2.146 1.930; Cu 0.244 0.016 0.063; O 0.743 0.217 -1.787; O 0.385 -1.904 0.157; O 0.179 1.941 -0.011; O -0.194 -0.182 1.929; C 1.046 -3.215 -3.313; C 2.616 -2.039 -1.734; C 1.181 2.286 2.719; C -1.086 3.212 3.303; C -2.126 3.701 -2.511; C -2.526 1.275 -2.034; C -1.571 1.978 -4.238; C 3.106 2.459 -1.630; C 1.791 4.577 -1.858; C 2.228 3.151 -3.875; C 1.208 -4.382 2.635; C 0.438 -2.978 4.566; C 2.201 -2.115 3.006; C -3.019 -1.635 0.596; C -3.173 -2.286 3.009; C -2.609 -4.009 1.284; C 0.611 -0.852 -2.712; C 0.289 -2.707 -1.011; C -0.567 2.689 0.939; C -0.886 0.834 2.641; C 1.157 -2.190 -2.175; C -0.316 2.245 2.394; C -1.602 2.276 -2.733; C 1.948 3.138 -2.368; C 0.923 -2.952 3.112; C -2.435 -2.538 1.687; H 0.002 -3.342 -3.643; H 1.423 -4.198 -2.990; H 1.641 -2.897 -4.183; H 2.716 -1.306 -0.922; H 3.241 -1.703 -2.578; H 3.013 -3.003 -1.376; H 1.355 2.002 3.770; H 1.581 3.302 2.567; H 1.750 1.596 2.080; H -0.723 4.244 3.171; H -0.953 2.942 4.362; H -2.166 3.201 3.082; H -3.153 3.801 -2.918; H -1.500 4.455 -3.017; H -2.173 3.967 -1.442; H -2.193 0.233 -2.173; H -3.554 1.347 -2.444; H -2.596 1.458 -0.949; H -0.930 2.687 -4.788; H -2.591 2.058 -4.666; H -1.207 0.960 -4.455; H 3.258 1.423 -1.972; H 2.934 2.430 -0.542; H 4.049 3.016 -1.807; H 1.597 4.607 -0.772; H 0.971 5.113 -2.365; H 2.721 5.153 -2.040; H 2.343 2.132 -4.282; H 3.171 3.695 -4.087; H 1.427 3.653 -4.443; H 0.317 -5.030 2.699; H 1.996 -4.847 3.262; H 1.569 -4.402 1.593; H 0.217 -1.966 4.946; H 1.219 -3.410 5.225; H -0.470 -3.591 4.691; H 2.575 -2.072 1.970; H 3.000 -2.558 3.634; H 2.042 -1.078 3.346; H -2.924 -0.565 0.846; H -4.100 -1.844 0.460; H -2.532 -1.791 -0.381; H -3.085 -1.238 3.342; H -2.797 -2.929 3.822; H -4.254 -2.502 2.892; H -3.684 -4.245 1.146; H -2.220 -4.697 2.053; H -2.100 -4.245 0.334; H -0.451 -0.992 -3.008; H 1.177 -0.587 -3.629; H -0.765 -2.781 -1.356; H 0.625 -3.732 -0.754; H -1.656 2.624 0.729; H -0.275 3.755 0.844; H -0.807 0.611 3.725; H -1.967 0.835 2.381"}}}, "run_times": ["r²SCAN single point on a molecule, to choose its spin, in VASP, 2 runs (89 atoms): 121 to 309 s each on 32 vCPUs (AMD EPYC, Intel Xeon).", "rev-vdW-DF2 relaxation of a crystal and its cell in VASP (267 atoms): 4,658 s on 32 vCPUs (AMD EPYC).", "single points on a crystal, up to r²SCAN+rVV10, in VASP (267 atoms): 3,575 s on 32 vCPUs (AMD EPYC).", "rev-vdW-DF2 single point on a molecule in its crystal's shape, in VASP, 2 runs (89 atoms): 267 to 312 s each on 32 vCPUs (Intel Xeon).", "a search of a molecule's shapes, with the learned potential OrbMol-v2 (89 atoms): 346 s on 8 vCPUs (AMD EPYC).", "rev-vdW-DF2 relaxation of a molecule in VASP, 2 runs (89 atoms): 3,279 to 3,451 s each on 32 vCPUs (AMD EPYC).", "single points on a molecule, up to r²SCAN+rVV10, in VASP (89 atoms): 687 s on 32 vCPUs (AMD EPYC).", "single points on a molecule, up to PBE0, in VASP (89 atoms): 1,798 s on 32 vCPUs (AMD EPYC)."]}